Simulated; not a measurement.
{"formula": "Na2RuBr6", "space_group": "P2_1/c", "property": "effective masses", "method": {"name": "r²SCAN+rVV10 without spin–orbit coupling or phonons, as the bare bands' conductivity masses, averaged over each edge's carriers at 300 K", "program": "The DFT code and BoltzTraP2 26.3.1"}, "notes": ["A carrier's mass is the harmonic mean over directions.", "The distance to the next band is the least at one k-point, among the states within 0.1 eV of the edge.", "The moments are held in their order, which a real crystal may have lost at 300 K. Another order, even of nearly the same energy, can halve or double a heavy mass.", "Values are capped at 50 mₑ. A heavier mass is only rough, and the interpolation's noise can make it far too light.", "The remaining notes are on the crystal's structure and ground state.", "Without a U, the gap in r²SCAN+rVV10 of a compound with moments on an open d shell can be several times too narrow.", "r²SCAN+rVV10 can choose the wrong magnetic order, or give one to a crystal that really has none."], "caution": "Some of these results are doubtful; see the notes after them.", "values": {"electron_mass_mₑ": 23, "electron_masses_by_direction_mₑ": {"at 5° from the normal to the ab plane": 13, "at 5° from a": 23, "along b": "over 50"}, "electron_density_of_states_mass_mₑ": 13, "effective_density_of_conduction_states_at_300_K_per_cm3": 1.1e+21, "distance_to_the_next_conduction_band_of_its_spin_eV": 0.0, "hole_mass_mₑ": 7.2, "hole_masses_by_direction_mₑ": {"at 18° from a": 3.1, "at 18° from the normal to the ab plane": 13, "along b": "over 50"}, "hole_density_of_states_mass_mₑ": 7.2, "effective_density_of_valence_states_at_300_K_per_cm3": 4.9e+20, "distance_to_the_next_valence_band_of_its_spin_eV": 0.0}, "structure": {"cell": {"a": 6.798, "b": 7.11, "c": 11.766, "beta": 122.88}, "sites": [["Na", "4e", 0.3034, 0.0995, 0.7672], ["Ru", "2a", 0, 0, 0], ["Br", "4e", 0.1187, 0.0195, 0.2411], ["Br", "4e", 0.2235, 0.7035, 0.0506], ["Br", "4e", 0.3551, 0.1888, 0.0571]], "relaxed_in": "r²SCAN+rVV10", "starting_structure": "a calculated one from the Alexandria database"}, "ground_state": {"method": "r²SCAN+rVV10", "program": "dft", "energy_above_hull_meV_per_atom": 0, "magnetic_order": "antiferromagnetic"}, "notes_on_the_results": {"notes": ["Electrons: 13.4 mₑ at 5° from the normal to the ab plane, 23.4 at 5° from a and 75 along b, with a harmonic mean of 22.9. Their density-of-states mass, with all bands and valleys, is 12.5 mₑ. At the edge's own wavevector, the next band of its spin lies 0.06 eV higher. Among the states within 0.1 eV of the edge, that vertical distance falls to zero.", "Holes: 3.07 mₑ at 18° from a, 12.8 at 18° from the normal to the ab plane and 90 along b, with a harmonic mean of 7.23. Their density-of-states mass, with all bands and valleys, is 7.21 mₑ. At the edge's own wavevector, the next band of its spin lies 0.10 eV lower. Among the states within 0.1 eV of the edge, that vertical distance falls to zero.", "The gap of these bands, 0.44 eV, is well under HSE06's, 1.67, so their edges may be other states than the real ones, or have other shapes.", "The magnetic cell is twice as large as the crystal's primitive cell. That folds the bands, so the next band can be the same one, brought from another wavevector.", "The remaining notes are on the crystal's structure and ground state.", "The ground state leaves out spin–orbit coupling, which is strong on Ru, and can change or remove the moments, and with them the order and any gap."], "on_the_method": {"known_error": "We have no test on magnets or on bands as narrow as its electrons' and holes', whose masses depend strongly on the functional, and whose real carriers often hop as small polarons."}}, "run_times": {"this_property": ["r²SCAN+rVV10 single point with band energies, 8 runs (36 atoms, 48 k-points, spin-polarised): from 85 s (bands at 1 k-point) to 12 min (bands at 160 k-points) on 16 vCPUs, summing to 49 min.", "BoltzTraP2, band interpolation and Boltzmann transport (36 atoms, 16 bands, 278 irreducible k-points): 6 s on 4 vCPUs (AMD EPYC).", "Together these used 13 vCPU-hours."]}}